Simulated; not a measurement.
{"formula": "C3H3N7O3", "space_group": "P-1", "property": "orbital make-up of the electronic states", "method": {"name": "r²SCAN+rVV10, with Löwdin's projections of the states", "program": "our DFT code", "known_error": "In our tests on 61 crystals, our DFT code and VASP agreed within 0.05 eV on a centre and 1 point on a share nine times in ten, but another choice of orbitals often changes a share by 10 to 60% of itself, and typically moves a centre by 0.1 eV, or by 0.3 for an early metal's d and 0.7 for a metal's p."}, "notes": ["Our DFT code projects the states on free atoms' orbitals, made orthogonal by Löwdin's method, and our own script averages over energy, so counts and shares are approximate.", "A shell's centre is the mean energy of the middle 80% of its filled states, over all its element's atoms, and its marks are the means around their 10% and 90% points. Its count includes its share of the bonds, so a formally empty shell has one too.", "What a shell has below the lowest energy that is counted, as in the 2s bands of N, O and F, is left out, so its count can be short.", "Energies are from the valence-band top, and states are counted down to −12 eV. A shell may have gaps between its marks, so its centre is a mean and needn't be a level. Weight in a distant band can pull a mark far out, and the centre too.", "The shares of the highest filled and the lowest empty state are means over any states that are degenerate with them. Those within 0.3 eV can differ, since a flatter band nearby can outweigh that state.", "The rest of the states lies in shells that aren't named, such as most elements' outer s, or in no orbital, as between the atoms.", "The remaining notes are on the crystal's structure and ground state.", "In a crystal of molecules, the gap in r²SCAN+rVV10 was typically 35 to 45% narrower than by G₀W₀ in our tests."], "values": {"filled_shells": {"C 2p": {"electrons_per_atom": 2.3, "centre_eV": -5.73, "lower_mark_eV": -10.0, "upper_mark_eV": -1.6}, "H 1s": {"electrons_per_atom": 0.6, "centre_eV": -6.27, "lower_mark_eV": -9.9, "upper_mark_eV": -2.3}, "O 2p": {"electrons_per_atom": 4.2, "centre_eV": -4.25, "lower_mark_eV": -9.2, "upper_mark_eV": -1.7}, "N 2p": {"electrons_per_atom": 3.0, "centre_eV": -5.17, "lower_mark_eV": -9.4, "upper_mark_eV": -1.1}}, "shares_within_0.3_eV_of_the_valence_band_top_percent": {"N 2p": 76, "C 2p": 20, "O 2p": 2, "the rest": 1}, "shares_within_0.3_eV_of_the_conduction_band_bottom_percent": {"O 2p": 53, "N 2p": 43, "C 2p": 1, "H 1s": 1, "the rest": 3}, "shares_of_the_highest_filled_state_percent": {"N 2p": 78, "C 2p": 19, "O 2p": 1, "the rest": 1}, "shares_of_the_lowest_empty_state_percent": {"O 2p": 51, "N 2p": 42, "C 2p": 2, "H 1s": 2, "the rest": 3}}, "structure": {"cell": {"a": 5.087, "b": 7.568, "c": 9.216, "alpha": 99.1, "beta": 96.38, "gamma": 105.51}, "sites": [["C", "2i", 0.0511, 0.2578, 0.1832], ["C", "2i", 0.1244, 0.8, 0.0422], ["C", "2i", 0.3284, 0.8491, 0.1806], ["H", "2i", 0.2448, 0.9057, 0.2756], ["H", "2i", 0.4559, 0.2631, 0.1289], ["H", "2i", 0.4798, 0.0526, 0.8325], ["O", "2i", 0.2493, 0.1342, 0.6337], ["O", "2i", 0.311, 0.4339, 0.6873], ["O", "2i", 0.3856, 0.6771, 0.204], ["N", "2i", 0.0894, 0.7225, 0.5972], ["N", "2i", 0.1103, 0.2875, 0.3361], ["N", "2i", 0.1377, 0.2099, 0.9546], ["N", "2i", 0.1898, 0.7706, 0.9027], ["N", "2i", 0.2481, 0.2472, 0.1001], ["N", "2i", 0.2478, 0.7276, 0.5207], ["N", "2i", 0.3699, 0.2919, 0.697]], "relaxed_in": "r²SCAN+rVV10", "starting_structure": "a measured one from the Crystallography Open Database"}, "ground_state": {"method": "r²SCAN+rVV10", "program": "our DFT code", "energy_above_hull_meV_per_atom": 579, "magnetic_order": "none"}, "run_times": {"this_property": ["Our DFT code, r²SCAN+rVV10 single point with density of states (32 atoms, 60 k-points, 672-point k-mesh for the density of states): 2.6 min on 16 vCPUs (Intel Xeon)."]}}